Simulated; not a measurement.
{"material": "amorphous Ta₄₈Hf₂₆Al₁₅Nb₁₁ oxide", "nominal_atomic_percent": {"Al": 4.66, "Hf": 8.07, "Nb": 3.42, "O": 68.94, "Ta": 14.91}, "how_its_cells_were_made": "The learned potential PET-MAD-S 1.6 cooled 6 melts of about 100 atoms (starting temperature 4000 to 4400 K) at 88 to 98 K/ps, with its pressure corrected to DFT's, to 45% of their starting temperature, and then to 300 K in a few ps. VASP, in r²SCAN+rVV10 without spin, then relaxed each glass's atoms and volume at 0 K. Springs kept the hot anions from pairing. So fast a quench leaves more disorder than a real glass has, and the composition may really crystallise or unmix.", "cells": 6, "density": {"method": "The volume that VASP's r²SCAN+rVV10 gave after the learned potential's quench.", "known_error": "It was 4% from the measured density (root mean square) in 45 oxide glasses and dense films.", "g_per_cm3": 7.04}, "thermal_conductivity": {"method": "Calculated by the harmonic theory of Allen and Feldman, in r²SCAN+rVV10 without spin, by our plane-wave PAW DFT code. That relaxed each cell's atoms again at its volume, to 0.003 eV/Å, and found its force constants by perturbation theory, at 500 eV and Γ. They were interpolated to 4×4×4 wavevectors, with the long-ranged forces of the Born charges. A mode's diffusivity sums its couplings to the others by the heat flux, and we gave that sum's delta function a Gaussian's standard deviation of 1.1 to 1.2 meV, which is four spacings of the lower half of the modes. The modes have Bose–Einstein statistics, and the structure is frozen at every temperature. Anharmonicity, the long free paths of sound waves, any electrons' heat and a film's interfaces are left out.", "known_error": "It usually reads low, and it failed its check on films. For about 55 bulk oxide glasses at room temperature, it gave a median 0.8 of the measured value, and 0.65 to 1.1 for eight in ten. About a quarter of those were measured as diffusivities, which we multiplied by our own heat capacities. For 19 oxide and nitride films the median was 0.8 too, but that range was 0.5 to 1.6, and it predicted the changes between one laboratory's films no better than assuming none. In–Zn and In–Ga–Zn oxides read 0.45 to 0.75, and no oxide of Hf or Zr could be checked. Other temperatures are nearly unchecked, and the cold values can be much lower still, as Si₃N₄'s was at 100 K.", "numerical_tests": "In tests on three to fourteen oxide cells each, other k-points, a higher cutoff or HSE06 moved the value at 300 K by under 2%. Twice the atoms moved Al₂O₃'s by 2%, and SiO₂'s by −1 ± 8%. VASP's force constants, with our own sum, agreed within 3% in two cells.", "cautions": ["Some of these results are doubtful; see the notes after them."], "at_300_k_w_per_m_k": 0.702, "its_standard_error_over_the_cells": 0.02, "by_cell_at_300_k_w_per_m_k": {"1": 0.68, "2": 0.775, "3": 0.688, "4": 0.619, "5": 0.74, "6": 0.71}, "thermal_diffusivity_at_300_k_mm2_per_s": 0.311, "by_temperature_w_per_m_k": {"100 K": 0.358, "150 K": 0.484, "200 K": 0.579, "250 K": 0.649, "300 K": 0.702, "400 K": 0.772, "500 K": 0.813, "600 K": 0.838}, "notes_on_the_results": {"cautions": ["In cell 2, some interpolated modes away from Γ are imaginary, and are left out."]}}, "minimum_thermal_conductivity": {"method": "Cahill and Pohl's formula, for comparison, with the speeds of sound from Voigt's averages of VASP's r²SCAN+rVV10 elastic constants. For those a learned potential proposed how the ions follow a strain.", "known_error": "For about 75 oxides and nitrides, the value at 300 K was a median 1.0 times the measured one, and 0.7 to 1.6 for eight in ten. Such cells' Young's moduli average about a fifth under the measured ones, so the speeds are probably a tenth low.", "longitudinal_and_transverse_speeds_km_per_s": [4.2, 2.3], "at_300_k_w_per_m_k": 0.8, "at_high_temperature_w_per_m_k": 0.87}, "thermodynamics": {"method": "Our harmonic sums over the same r²SCAN+rVV10 modes of our DFT code, at constant volume.", "known_error": "They weren't checked against measurements. They leave out anharmonicity, expansion, the glass transition and the configurational entropy.", "heat_capacity_j_per_g_k": {"100 K": 0.136, "150 K": 0.201, "200 K": 0.252, "250 K": 0.291, "300 K": 0.321, "400 K": 0.361, "500 K": 0.384, "600 K": 0.399}, "vibrational_entropy_at_300_k_j_per_k_and_mole_of_atoms": 19.7, "zero_point_energy_mev_per_atom": 73.1}, "vibrations": {"method": "Our sums over the same harmonic r²SCAN+rVV10 modes and Allen–Feldman diffusivities of our DFT code, with the cells pooled. A participation ratio is 1 where all atoms share a mode's energy equally.", "known_error": "They weren't checked against measurements. In four cells of various glasses, VASP's wavenumbers agreed within about 5 cm⁻¹ (root mean square). So small a cell describes the lowest band poorly, and overstates a localised mode's participation ratio.", "columns": ["per cent of the modes", "their mean diffusivity in mm²/s", "per cent of the conductivity at 300 K", "their mean participation ratio at Γ", "per cent of the infrared intensity at Γ, by the Born charges of every cell"], "by_wavenumber_per_cm": {"0 to 100": [10.5, 0.514, 23.5, 0.23, 0.8], "100 to 200": [17.1, 0.329, 23.8, 0.33, 4.3], "200 to 300": [15.8, 0.286, 17.8, 0.39, 10.4], "300 to 400": [13.1, 0.274, 12.7, 0.35, 14.7], "400 to 500": [12.3, 0.226, 8.5, 0.28, 15.4], "500 to 600": [8.9, 0.202, 4.6, 0.21, 14.6], "600 to 700": [8.2, 0.243, 4.1, 0.21, 19.4], "700 to 800": [5.1, 0.307, 2.6, 0.22, 11.1], "800 to 900": [5.0, 0.293, 1.9, 0.19, 5.6], "900 to 1000": [3.4, 0.156, 0.5, 0.1, 3.3], "1000 to 1100": [0.6, 0.049, 0.0, 0.05, 0.5]}}, "dielectric_response": {"method": "Perturbation theory in r²SCAN+rVV10 by our DFT code, on a shifted 2×2×2 mesh, with the ions' part from the harmonic modes at Γ. One soft mode can dominate that part in a cell, so these are medians over every cell.", "known_error": "These weren't themselves checked against measurements. In 356 oxide cells both constants were a median 2% above those of a method in VASP, whose static constant erred by about 25% against measured oxides. That one was 1.6 to 1.8 times too high for five of nine films with much La or Zr, and only 0.4 to 0.6 of the four highest measured constants, those of Nb₂O₅, SrTa₂O₆, LaLuO₃ and a bismuth borate.", "electronic_dielectric_constant": 4.0, "static_dielectric_constant": 17.5, "mean_born_charges_e": {"Al": 3.27, "Hf": 5.12, "Nb": 5.65, "O": -2.34, "Ta": 5.72}}, "run_times": ["r²SCAN+rVV10 relaxation, perturbation theory with a field and Allen–Feldman sums in our DFT code, 6 runs (96 to 103 atoms): 531 to 940 s each on 16 vCPUs (AMD EPYC)."]}